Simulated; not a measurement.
{"material": "VCoSi on 3C-SiC(001)", "family": "contacts to silicon carbide", "design": {"semiconductor": "3C-SiC", "face": "(001)", "contact": "VCoSi"}, "name": "VCoSi on 3C-SiC(001)", "semiconductor": "3C-SiC", "semiconductor_face": "(001)", "contact": "VCoSi", "contact_structure": "relaxed from COD 8102916", "contact_space_group": "Pnma", "spin": "none, so any magnetic order is left out", "terminating_element": null, "segregated_element": null, "method": "Periodic cells of alternating semiconductor and contact, each with two interfaces and its own orientation of the contact, which takes the strain. The learned potential PET-MAD chose each cell's endings and arrangement. Our DFT code then relaxed all but the semiconductor's middle in r²SCAN (PAW, 480 eV). A barrier joins r²SCAN's Fermi level to the bulk's HSE06 band edges through the electrostatic potential in that middle, with spin–orbit coupling in the valence edge. It and the interface energy are means of the cell's two interfaces. The interface energy is against the bulk semiconductor and the strained contact, whose strain energy is the learned potential's, at the chemical potentials given, which are in the middle of any range that is left free, and against the pure element for any added atoms. That with no reservoir has each cell at the potentials that favour it least, of those that the two crystals allow. A relaxation has settled once its forces are under 0.12 eV/Å and the next step promises under 0.03 eV, or once they are under 0.35 eV/Å and two steps have gained under 0.03 eV.", "check_against_measurements": {"summary": "This method failed its comparison with measurements on such contacts. Against 8 published barriers of cleanly laid or reacted contacts on bare 6H-SiC, it was 0.39 eV off (root mean square), and 0.18 eV too high on average. Seven more, on oxygen-covered 3C-SiC, were 0.71 eV too low. Over all 15, the difference between two contacts was 0.51 eV off, which is worse than the 0.41 eV of predicting none, and had the right sign in only 12 of 23 pairs that differ by 0.2 eV or more. Most compounds, and interface energies, are unchecked. The calculated gaps are 0.11 to 0.14 eV under the measured ones in Hara's thesis (Kyoto University). So these values are this method's, and aren't known to be a real contact's.", "properties": {}}, "notes": ["every interface is clean and at 0 K; the search lets the outer 3 to 4 Å of each crystal mix, which for a reactive metal can take up most or all of the contact, as that may be only 11 Å thick", "the search is short and can miss the lowest arrangement, and the barriers have no image lowering or band bending", "the k-mesh is shifted to leave out the zone's centre, so states at a band's very edge aren't sampled; a negative barrier means that the Fermi level lies in the band, and its size is rough", "VASP supplied the band edges' small steps from the k-mesh to the true extrema, and the spin–orbit shift"], "electron_barrier_eV": 0.44, "hole_barrier_eV": 1.78, "hse06_band_gap_eV": 2.22, "interface_energy_J_per_m2": 2.62, "interface_energy_with_no_reservoir_J_per_m2": 3.08, "values_are": "means over the cells", "cells_without_a_result": 0, "barrier_standard_error_eV": 0.16, "barrier_standard_error_is": "from the 0.27 eV by which such a contact's cells usually scatter", "chemical_potentials_against_the_elements_eV": {"Si": -0.36, "C": -0.36, "V": -0.65, "Co": -0.65}, "cells": [{"contact_face": "(100)", "contact_strains_percent": [1.7, -2.1], "area_angstrom2": 47.4, "formula": "C55Co21Si80V18", "electron_barrier_eV": 0.26, "hole_barrier_eV": 1.97, "interface_energy_J_per_m2": 2.74, "k_mesh": [4, 4, 1], "largest_force_eV_per_angstrom": 0.159, "relaxation_settled": true, "thickest_mixed_layer_angstrom": 0.0, "contact_atoms": 59, "contact_atoms_over_3.6_angstrom_from_the_semiconductors": 40, "structure_from_the_learned_potential": {"lattice_angstrom": [[3.079, 6.157, 0.0], [-6.157, 3.079, 0.0], [1.948, -1.069, 40.561]], "species": ["V", "V", "V", "V", "Co", "Co", "Si", "Si", "Si", "Si", "Co", "Co", "V", "V", "Si", "Si", "Si", "Si", "Si", "C", "C", "C", "C", "C", "Si", "Si", "Si", "Si", "Si", "C", "C", "C", "C", "C", "Si", "Si", "Si", "Si", "Si", "C", "C", "C", "C", "C", "Si", "Si", "Si", "Si", "Si", "C", "C", "C", "C", "C", "Si", "Si", "Si", "Si", "Si", "C", "C", "C", "C", "C", "Si", "Si", "Si", "Si", "Si", "C", "C", "C", "C", "C", "Si", "Si", "Si", "Si", "Si", "C", "C", "C", "C", "C", "Si", "Si", "Si", "Si", "Si", "C", "C", "C", "C", "C", "Si", "Si", "Si", "Si", "Si", "C", "C", "C", "C", "C", "Si", "Si", "Si", "Si", "Si", "C", "C", "C", "C", "C", "Si", "Si", "Si", "Si", "Si", "C", "C", "C", "C", "C", "Si", "Si", "Si", "Si", "Si", "Co", "Co", "Co", "Si", "Si", "Si", "Si", "Co", "Co", "V", "V", "V", "V", "Co", "Co", "Si", "Si", "Si", "Si", "Co", "Co", "V", "V", "V", "V", "Co", "Co", "Si", "Si", "Si", "Si", "Co", "Co", "V", "V", "V", "V", "Co", "Co", "Si", "Si", "Si", "Si", "Co", "Co"], "cartesian_positions_angstrom": [[-1.372, 4.005, -16.65], [-4.468, 5.562, -16.597], [-1.831, 7.005, -16.277], [1.163, 5.395, -16.271], [-0.622, 1.628, -15.708], [-3.812, 3.18, -15.614], [-2.656, 1.392, -15.009], [-2.855, 8.992, -14.989], [-2.697, 5.005, -14.837], [0.216, 3.45, -14.75], [-3.735, 6.952, -14.57], [-0.546, 5.562, -14.547], [-4.802, 4.59, -13.534], [-1.432, 7.798, -13.341], [-2.755, 3.128, -12.573], [-3.092, 6.192, -12.546], [0.31, 6.057, -12.529], [2.702, 6.128, -12.509], [-0.356, 3.136, -12.467], [-0.038, 7.687, -11.484], [0.014, 1.542, -11.473], [-3.11, 4.644, -11.459], [-3.032, 7.711, -11.416], [0.011, 4.606, -11.374], [-1.56, 1.544, -10.384], [-4.626, 4.618, -10.353], [-1.545, 4.654, -10.341], [-1.524, 7.71, -10.328], [1.551, 4.594, -10.327], [-1.552, 3.084, -9.284], [1.54, 6.165, -9.278], [-4.614, 3.091, -9.263], [-4.61, 6.145, -9.253], [-1.544, 6.172, -9.25], [-0.007, 3.08, -8.175], [-0.003, 0.009, -8.171], [0.003, 6.162, -8.167], [-3.077, 3.084, -8.166], [-3.079, 6.159, -8.155], [-0.001, 4.62, -7.087], [-3.078, 1.544, -7.082], [-0.003, 1.545, -7.085], [-3.082, 7.705, -7.083], [-3.075, 4.619, -7.077], [-1.54, 7.702, -5.989], [1.538, 4.62, -5.988], [-4.619, 4.62, -5.989], [-1.537, 4.621, -5.986], [-1.539, 1.542, -5.987], [-4.618, 3.082, -4.902], [1.539, 3.08, -4.903], [1.538, 6.159, -4.902], [-1.539, 3.081, -4.902], [-1.539, 6.162, -4.903], [0.0, 6.157, -3.81], [-3.079, 3.079, -3.81], [-3.079, 6.157, -3.81], [0.0, 0.0, -3.81], [0.0, 3.079, -3.81], [-3.079, 1.539, -2.721], [-3.079, 4.618, -2.721], [-3.079, 7.696, -2.721], [0.0, 1.539, -2.721], [0.0, 4.618, -2.721], [1.539, 4.618, -1.633], [-1.539, 1.539, -1.633], [-1.539, 4.618, -1.633], [-1.539, 7.696, -1.633], [-4.618, 4.618, -1.633], [1.539, 6.157, -0.544], [-1.539, 3.079, -0.544], [-1.539, 6.157, -0.544], [-4.618, 3.079, -0.544], [1.539, 3.079, -0.544], [-3.079, 6.157, 0.544], [0.0, 0.0, 0.544], [0.0, 3.079, 0.544], [0.0, 6.157, 0.544], [-3.079, 3.079, 0.544], [-3.079, 7.696, 1.633], [0.0, 1.539, 1.633], [0.0, 4.618, 1.633], [-3.079, 1.539, 1.633], [-3.079, 4.618, 1.633], [-1.539, 4.618, 2.721], [-1.539, 7.696, 2.721], [-4.618, 4.618, 2.721], [1.539, 4.618, 2.721], [-1.539, 1.539, 2.721], [-1.539, 6.157, 3.81], [-4.618, 3.079, 3.81], [1.539, 3.079, 3.81], [1.539, 6.157, 3.81], [-1.539, 3.079, 3.81], [-0.0, 3.078, 4.897], [0.003, 6.156, 4.896], [-3.079, 3.078, 4.9], [-3.08, 6.157, 4.895], [0.001, -0.002, 4.899], [0.006, 4.617, 5.986], [-3.076, 7.692, 5.99], [-3.086, 4.62, 5.99], [-0.002, 1.539, 5.994], [0.006, 7.693, 5.994], [-1.539, 4.623, 7.06], [-1.535, 7.686, 7.075], [1.544, 4.61, 7.078], [-4.625, 4.621, 7.084], [-1.535, 1.529, 7.087], [-1.524, 3.098, 8.15], [-4.636, 3.071, 8.16], [-1.536, 6.143, 8.172], [1.527, 6.128, 8.189], [-4.598, 6.166, 8.197], [-3.078, 3.103, 9.198], [0.003, 3.097, 9.255], [-3.092, 9.195, 9.269], [-0.017, 6.124, 9.277], [-3.042, 6.155, 9.294], [-3.11, 1.559, 10.235], [-0.016, 1.535, 10.261], [-3.047, 4.605, 10.35], [-3.068, 7.668, 10.45], [0.0, 4.605, 10.487], [-1.57, 1.586, 11.252], [-4.638, 4.717, 11.346], [-1.48, 7.926, 11.432], [-1.588, 4.32, 11.538], [1.581, 4.268, 11.615], [-0.033, 5.881, 12.535], [-4.697, 3.436, 13.104], [-1.926, 2.359, 13.19], [2.284, 6.432, 13.377], [-3.982, 5.506, 13.667], [-0.89, 7.668, 13.711], [-0.757, 4.098, 13.845], [1.4, 4.426, 14.207], [-1.919, 5.878, 14.388], [0.096, 1.992, 15.046], [-3.024, 3.556, 15.086], [0.666, 6.789, 15.335], [-2.565, 8.436, 15.371], [-3.734, 5.944, 16.004], [-0.632, 4.426, 16.054], [1.481, 4.78, 16.538], [-1.592, 6.382, 16.535], [-1.588, 2.502, 16.798], [-4.678, 4.065, 16.822], [-0.646, 0.553, 17.306], [-3.719, 2.115, 17.297], [0.556, 2.981, 18.01], [-2.502, 4.533, 17.995], [0.086, 5.863, 18.3], [-2.999, 7.397, 18.305], [-1.79, 2.121, 19.011], [-4.868, 3.653, 19.021], [2.242, 6.333, 19.524], [-0.836, 7.869, 19.514], [-0.832, 4.038, 19.768], [-3.914, 5.565, 19.771], [1.287, 4.427, 20.282], [-1.792, 5.967, 20.285], [0.07, 2.023, 20.967], [-2.978, 3.548, 20.964], [0.555, 6.824, 21.278], [-2.517, 8.35, 21.28], [-0.644, 4.414, 21.998], [-3.721, 5.966, 21.994], [1.477, 4.828, 22.498], [-1.605, 6.344, 22.512], [-1.603, 2.493, 22.734], [-4.666, 4.03, 22.679], [-0.637, 0.567, 23.263], [-3.726, 2.081, 23.241]]}, "structure_relaxed_in_r2scan": {"lattice_angstrom": [[3.079, 6.157, 0.0], [-6.157, 3.079, 0.0], [2.117, -1.001, 40.59]], "species": ["V", "V", "V", "V", "Co", "Co", "Si", "Si", "Si", "Si", "Co", "Co", "V", "V", "Si", "Si", "Si", "Si", "Si", "C", "C", "C", "C", "C", "Si", "Si", "Si", "Si", "Si", "C", "C", "C", "C", "C", "Si", "Si", "Si", "Si", "Si", "C", "C", "C", "C", "C", "Si", "Si", "Si", "Si", "Si", "C", "C", "C", "C", "C", "Si", "Si", "Si", "Si", "Si", "C", "C", "C", "C", "C", "Si", "Si", "Si", "Si", "Si", "C", "C", "C", "C", "C", "Si", "Si", "Si", "Si", "Si", "C", "C", "C", "C", "C", "Si", "Si", "Si", "Si", "Si", "C", "C", "C", "C", "C", "Si", "Si", "Si", "Si", "Si", "C", "C", "C", "C", "C", "Si", "Si", "Si", "Si", "Si", "C", "C", "C", "C", "C", "Si", "Si", "Si", "Si", "Si", "C", "C", "C", "C", "C", "Si", "Si", "Si", "Si", "Si", "Co", "Co", "Co", "Si", "Si", "Si", "Si", "Co", "Co", "V", "V", "V", "V", "Co", "Co", "Si", "Si", "Si", "Si", "Co", "Co", "V", "V", "V", "V", "Co", "Co", "Si", "Si", "Si", "Si", "Co", "Co", "V", "V", "V", "V", "Co", "Co", "Si", "Si", "Si", "Si", "Co", "Co"], "cartesian_positions_angstrom": [[-1.434, 3.982, -16.647], [-4.665, 5.533, -16.612], [-2.0, 6.942, -16.312], [1.039, 5.352, -16.316], [-0.738, 1.627, -15.669], [-4.02, 3.044, -15.671], [-2.787, 1.315, -15.032], [-3.036, 8.932, -15.024], [-2.906, 4.748, -14.893], [0.14, 3.594, -14.738], [-3.686, 6.817, -14.536], [-1.011, 5.679, -14.308], [-4.974, 4.602, -13.65], [-1.452, 7.873, -13.343], [-2.802, 3.16, -12.517], [-3.034, 6.101, -12.554], [0.259, 6.06, -12.503], [2.651, 6.102, -12.522], [-0.427, 3.161, -12.482], [-0.05, 7.686, -11.461], [0.012, 1.541, -11.515], [-3.065, 4.653, -11.38], [-3.027, 7.677, -11.443], [0.002, 4.596, -11.352], [-1.555, 1.546, -10.396], [-4.625, 4.618, -10.366], [-1.528, 4.653, -10.298], [-1.531, 7.703, -10.323], [1.552, 4.575, -10.34], [-1.542, 3.07, -9.266], [1.55, 6.158, -9.289], [-4.617, 3.09, -9.262], [-4.61, 6.138, -9.247], [-1.536, 6.178, -9.222], [0.0, 3.074, -8.171], [0.001, 0.006, -8.177], [0.014, 6.163, -8.168], [-3.077, 3.08, -8.169], [-3.078, 6.154, -8.152], [0.004, 4.618, -7.083], [-3.074, 1.542, -7.077], [0.0, 1.539, -7.079], [-3.083, 7.703, -7.08], [-3.074, 4.614, -7.072], [-1.539, 7.697, -5.991], [1.54, 4.62, -5.988], [-4.617, 4.616, -5.988], [-1.535, 4.618, -5.988], [-1.537, 1.542, -5.987], [-4.618, 3.078, -4.9], [1.54, 3.079, -4.9], [1.538, 6.158, -4.899], [-1.537, 3.08, -4.898], [-1.539, 6.158, -4.901], [0.0, 6.157, -3.81], [-3.079, 3.079, -3.81], [-3.079, 6.157, -3.81], [0.0, 0.0, -3.81], [0.0, 3.079, -3.81], [-3.079, 1.539, -2.721], [-3.079, 4.618, -2.721], [-3.079, 7.696, -2.721], [0.0, 1.539, -2.721], [0.0, 4.618, -2.721], [1.539, 4.618, -1.633], [-1.539, 1.539, -1.633], [-1.539, 4.618, -1.633], [-1.539, 7.696, -1.633], [-4.618, 4.618, -1.633], [1.539, 6.157, -0.544], [-1.539, 3.079, -0.544], [-1.539, 6.157, -0.544], [-4.618, 3.079, -0.544], [1.539, 3.079, -0.544], [-3.079, 6.157, 0.544], [0.0, 0.0, 0.544], [0.0, 3.079, 0.544], [0.0, 6.157, 0.544], [-3.079, 3.079, 0.544], [-3.079, 7.696, 1.633], [0.0, 1.539, 1.633], [0.0, 4.618, 1.633], [-3.079, 1.539, 1.633], [-3.079, 4.618, 1.633], [-1.539, 4.618, 2.721], [-1.539, 7.696, 2.721], [-4.618, 4.618, 2.721], [1.539, 4.618, 2.721], [-1.539, 1.539, 2.721], [-1.539, 6.157, 3.81], [-4.618, 3.079, 3.81], [1.539, 3.079, 3.81], [1.539, 6.157, 3.81], [-1.539, 3.079, 3.81], [-0.002, 3.077, 4.899], [0.003, 6.156, 4.899], [-3.08, 3.077, 4.902], [-3.081, 6.157, 4.898], [0.001, -0.002, 4.902], [0.003, 4.616, 5.983], [-3.077, 7.693, 5.989], [-3.089, 4.619, 5.986], [-0.004, 1.538, 5.992], [0.004, 7.693, 5.992], [-1.543, 4.625, 7.059], [-1.536, 7.69, 7.079], [1.542, 4.608, 7.081], [-4.629, 4.621, 7.087], [-1.538, 1.529, 7.089], [-1.532, 3.1, 8.139], [-4.64, 3.074, 8.162], [-1.54, 6.146, 8.161], [1.528, 6.126, 8.182], [-4.602, 6.162, 8.194], [-3.078, 3.105, 9.199], [-0.008, 3.095, 9.246], [-3.097, 9.194, 9.278], [-0.022, 6.125, 9.269], [-3.041, 6.153, 9.296], [-3.105, 1.559, 10.225], [-0.033, 1.537, 10.258], [-3.048, 4.602, 10.345], [-3.068, 7.664, 10.449], [-0.013, 4.606, 10.453], [-1.58, 1.583, 11.272], [-4.648, 4.751, 11.341], [-1.473, 7.909, 11.432], [-1.586, 4.328, 11.544], [1.563, 4.215, 11.605], [-0.034, 5.912, 12.486], [-4.688, 3.45, 13.098], [-1.918, 2.417, 13.175], [2.301, 6.476, 13.407], [-3.978, 5.476, 13.69], [-0.862, 7.7, 13.683], [-0.701, 4.146, 13.855], [1.476, 4.426, 14.111], [-1.915, 5.928, 14.369], [0.106, 2.003, 15.03], [-2.989, 3.572, 15.065], [0.645, 6.802, 15.33], [-2.503, 8.448, 15.382], [-3.717, 5.98, 15.994], [-0.616, 4.443, 16.058], [1.509, 4.82, 16.506], [-1.58, 6.389, 16.539], [-1.573, 2.512, 16.79], [-4.649, 4.096, 16.813], [-0.615, 0.583, 17.299], [-3.7, 2.142, 17.296], [0.578, 3.017, 17.992], [-2.484, 4.54, 17.999], [0.119, 5.89, 18.296], [-2.98, 7.432, 18.296], [-1.767, 2.139, 19.008], [-4.851, 3.679, 19.009], [2.262, 6.357, 19.528], [-0.814, 7.898, 19.513], [-0.808, 4.06, 19.769], [-3.891, 5.594, 19.759], [1.309, 4.448, 20.286], [-1.766, 5.986, 20.284], [0.099, 2.045, 20.973], [-2.964, 3.573, 20.97], [0.572, 6.859, 21.296], [-2.491, 8.368, 21.288], [-0.612, 4.448, 21.999], [-3.704, 5.977, 21.975], [1.511, 4.851, 22.5], [-1.596, 6.361, 22.517], [-1.567, 2.542, 22.76], [-4.654, 4.047, 22.71], [-0.615, 0.597, 23.278], [-3.713, 2.109, 23.233]]}}, {"contact_face": "(110)", "contact_strains_percent": [1.7, -0.1], "area_angstrom2": 47.4, "formula": "C45Co17Si68V16", "electron_barrier_eV": 0.57, "hole_barrier_eV": 1.65, "interface_energy_J_per_m2": 2.62, "rough_electron_barriers_at_the_semiconductors_upper_and_lower_faces_from_the_field_in_its_middle_eV": [0.39, 0.74], "k_mesh": [4, 4, 1], "largest_force_eV_per_angstrom": 0.128, "relaxation_settled": true, "thickest_mixed_layer_angstrom": 0.0, "contact_atoms": 51, "contact_atoms_over_3.6_angstrom_from_the_semiconductors": 33, "structure_from_the_learned_potential": {"lattice_angstrom": [[3.079, 6.157, 0.0], [-6.157, 3.079, 0.0], [-1.77, -2.396, 34.654]], "species": ["Si", "Co", "V", "V", "Co", "Si", "Si", "V", "V", "Si", "Si", "Co", "Co", "Co", "Si", "Si", "Si", "Si", "Si", "C", "C", "C", "C", "C", "Si", "Si", "Si", "Si", "Si", "C", "C", "C", "C", "C", "Si", "Si", "Si", "Si", "Si", "C", "C", "C", "C", "C", "Si", "Si", "Si", "Si", "Si", "C", "C", "C", "C", "C", "Si", "Si", "Si", "Si", "Si", "C", "C", "C", "C", "C", "Si", "Si", "Si", "Si", "Si", "C", "C", "C", "C", "C", "Si", "Si", "Si", "Si", "Si", "C", "C", "C", "C", "C", "Si", "Si", "Si", "Si", "Si", "C", "C", "C", "C", "C", "Si", "Si", "Si", "Si", "Si", "C", "C", "C", "C", "C", "Si", "Si", "Si", "Si", "Si", "Si", "Si", "Co", "Co", "V", "V", "Si", "Si", "Co", "V", "V", "Co", "Si", "Si", "Co", "V", "V", "Co", "Si", "Si", "Co", "V", "V", "Co", "Si", "Si", "Co", "V", "V", "Co", "Si", "Si", "Co", "V", "V", "Co", "Si"], "cartesian_positions_angstrom": [[-3.63, 3.778, -14.749], [0.529, 5.169, -14.578], [-1.32, 3.203, -14.42], [-2.825, 7.985, -14.298], [0.602, 1.502, -13.893], [-1.123, 6.28, -13.306], [1.445, 3.526, -13.223], [1.514, 6.234, -12.726], [-2.993, 4.74, -12.538], [-0.738, 2.439, -12.193], [-5.046, 3.329, -12.221], [-3.18, 1.867, -12.206], [-0.23, 4.573, -12.132], [-2.842, 7.448, -12.044], [1.519, 4.601, -10.508], [-1.62, 4.62, -10.357], [-4.271, 4.617, -10.318], [-1.851, 1.568, -10.311], [-1.45, 7.702, -10.304], [1.533, 3.092, -9.316], [1.524, 6.146, -9.319], [-1.523, 6.152, -9.231], [-1.575, 3.083, -9.223], [-4.584, 3.098, -9.219], [-0.008, 0.02, -8.21], [-0.001, 3.069, -8.202], [-3.08, 6.18, -8.179], [0.009, 6.137, -8.166], [-3.078, 3.085, -8.111], [-3.087, 7.718, -7.099], [-0.004, 1.542, -7.096], [0.008, 4.601, -7.088], [-3.083, 4.643, -7.068], [0.005, 7.681, -7.066], [-1.545, 7.697, -5.994], [1.541, 4.618, -5.993], [-4.625, 4.624, -5.99], [-1.535, 4.622, -5.99], [-1.534, 1.538, -5.987], [-4.62, 3.08, -4.903], [1.538, 3.081, -4.899], [1.541, 6.156, -4.899], [-1.539, 3.08, -4.901], [-1.54, 6.16, -4.9], [0.0, 6.157, -3.81], [-3.079, 3.079, -3.81], [-3.079, 6.157, -3.81], [0.0, 0.0, -3.81], [0.0, 3.079, -3.81], [-3.079, 1.539, -2.721], [-3.079, 4.618, -2.721], [-3.079, 7.696, -2.721], [0.0, 1.539, -2.721], [0.0, 4.618, -2.721], [1.539, 4.618, -1.633], [-1.539, 1.539, -1.633], [-1.539, 4.618, -1.633], [-1.539, 7.696, -1.633], [-4.618, 4.618, -1.633], [1.539, 6.157, -0.544], [-1.539, 3.079, -0.544], [-1.539, 6.157, -0.544], [-4.618, 3.079, -0.544], [1.539, 3.079, -0.544], [-3.079, 6.157, 0.544], [0.0, 0.0, 0.544], [0.0, 3.079, 0.544], [0.0, 6.157, 0.544], [-3.079, 3.079, 0.544], [-3.079, 7.696, 1.633], [0.0, 1.539, 1.633], [0.0, 4.618, 1.633], [-3.079, 1.539, 1.633], [-3.079, 4.618, 1.633], [-1.539, 4.618, 2.721], [-1.539, 7.696, 2.721], [-4.618, 4.618, 2.721], [1.539, 4.618, 2.721], [-1.539, 1.539, 2.721], [-1.539, 6.157, 3.81], [-4.618, 3.079, 3.81], [1.539, 3.079, 3.81], [1.539, 6.157, 3.81], [-1.539, 3.079, 3.81], [-0.002, 3.081, 4.898], [-0.003, 6.156, 4.903], [-3.078, 3.068, 4.897], [-3.075, 6.158, 4.896], [0.002, -0.004, 4.898], [-3.071, 4.61, 5.972], [-0.02, 1.541, 5.983], [-3.056, 7.694, 5.998], [0.01, 4.62, 6.0], [-0.018, 7.689, 6.009], [-4.62, 4.606, 7.035], [-1.54, 4.62, 7.07], [1.57, 4.622, 7.076], [-1.562, 1.525, 7.084], [-1.541, 7.694, 7.133], [-4.568, 6.139, 8.092], [-1.593, 3.084, 8.157], [-4.654, 3.114, 8.18], [1.571, 6.154, 8.194], [-1.532, 6.118, 8.23], [0.011, 2.942, 9.067], [0.051, 6.024, 9.29], [-3.134, 3.338, 9.272], [-3.096, 6.037, 9.349], [0.013, 0.082, 9.406], [-0.737, 7.781, 10.85], [0.762, 4.253, 10.835], [0.116, 1.944, 10.975], [-3.052, 7.449, 11.191], [-3.377, 4.566, 11.493], [1.438, 6.534, 11.524], [-1.376, 3.324, 11.958], [-5.356, 3.283, 12.19], [-0.975, 5.626, 12.209], [-3.331, 2.145, 13.104], [0.94, 3.684, 13.135], [-0.793, 1.608, 13.337], [-2.878, 6.135, 13.366], [0.653, 6.079, 13.76], [-4.471, 4.445, 13.98], [-3.158, 8.478, 14.316], [-1.837, 3.98, 14.424], [-1.233, 6.657, 14.821], [0.118, 2.58, 15.148], [-3.897, 2.712, 15.322], [0.523, 4.79, 15.521], [-1.899, 1.298, 15.822], [-3.662, 6.057, 15.874], [-5.407, 3.928, 16.368], [-1.386, 5.299, 16.613], [2.33, 5.37, 16.72], [-2.86, 3.643, 17.015], [-1.539, 7.667, 17.449], [-0.228, 3.193, 17.509], [0.412, 5.856, 17.823], [-4.371, 4.888, 18.053], [-2.224, 1.899, 18.22], [-3.996, 7.112, 18.479], [-0.226, 0.532, 18.881], [-2.069, 5.171, 19.066], [-3.787, 3.107, 19.392], [0.21, 4.501, 19.572]]}, "structure_relaxed_in_r2scan": {"lattice_angstrom": [[3.079, 6.157, 0.0], [-6.157, 3.079, 0.0], [-1.838, -2.344, 34.669]], "species": ["Si", "Co", "V", "V", "Co", "Si", "Si", "V", "V", "Si", "Si", "Co", "Co", "Co", "Si", "Si", "Si", "Si", "Si", "C", "C", "C", "C", "C", "Si", "Si", "Si", "Si", "Si", "C", "C", "C", "C", "C", "Si", "Si", "Si", "Si", "Si", "C", "C", "C", "C", "C", "Si", "Si", "Si", "Si", "Si", "C", "C", "C", "C", "C", "Si", "Si", "Si", "Si", "Si", "C", "C", "C", "C", "C", "Si", "Si", "Si", "Si", "Si", "C", "C", "C", "C", "C", "Si", "Si", "Si", "Si", "Si", "C", "C", "C", "C", "C", "Si", "Si", "Si", "Si", "Si", "C", "C", "C", "C", "C", "Si", "Si", "Si", "Si", "Si", "C", "C", "C", "C", "C", "Si", "Si", "Si", "Si", "Si", "Si", "Si", "Co", "Co", "V", "V", "Si", "Si", "Co", "V", "V", "Co", "Si", "Si", "Co", "V", "V", "Co", "Si", "Si", "Co", "V", "V", "Co", "Si", "Si", "Co", "V", "V", "Co", "Si", "Si", "Co", "V", "V", "Co", "Si"], "cartesian_positions_angstrom": [[-3.612, 3.77, -14.767], [0.508, 5.156, -14.574], [-1.334, 3.144, -14.433], [-2.915, 7.86, -14.357], [0.596, 1.486, -13.905], [-1.133, 6.306, -13.326], [1.39, 3.51, -13.2], [1.538, 6.201, -12.741], [-2.964, 4.707, -12.539], [-0.752, 2.416, -12.188], [-4.971, 3.28, -12.296], [-3.162, 1.818, -12.175], [-0.288, 4.577, -12.13], [-2.878, 7.492, -12.051], [1.531, 4.608, -10.494], [-1.616, 4.617, -10.323], [-4.229, 4.624, -10.327], [-1.829, 1.556, -10.293], [-1.492, 7.679, -10.308], [1.537, 3.084, -9.309], [1.525, 6.141, -9.299], [-1.516, 6.148, -9.211], [-1.572, 3.076, -9.21], [-4.591, 3.094, -9.238], [-0.003, 0.023, -8.204], [0.005, 3.06, -8.194], [-3.08, 6.18, -8.17], [0.013, 6.132, -8.151], [-3.084, 3.08, -8.113], [-3.083, 7.717, -7.092], [-0.002, 1.539, -7.084], [0.011, 4.597, -7.079], [-3.086, 4.637, -7.065], [0.003, 7.683, -7.059], [-1.544, 7.696, -5.99], [1.543, 4.617, -5.991], [-4.624, 4.622, -5.986], [-1.536, 4.619, -5.99], [-1.535, 1.538, -5.985], [-4.619, 3.079, -4.898], [1.539, 3.08, -4.895], [1.541, 6.156, -4.896], [-1.539, 3.079, -4.897], [-1.54, 6.157, -4.898], [0.0, 6.157, -3.81], [-3.079, 3.079, -3.81], [-3.079, 6.157, -3.81], [0.0, 0.0, -3.81], [0.0, 3.079, -3.81], [-3.079, 1.539, -2.721], [-3.079, 4.618, -2.721], [-3.079, 7.696, -2.721], [0.0, 1.539, -2.721], [0.0, 4.618, -2.721], [1.539, 4.618, -1.633], [-1.539, 1.539, -1.633], [-1.539, 4.618, -1.633], [-1.539, 7.696, -1.633], [-4.618, 4.618, -1.633], [1.539, 6.157, -0.544], [-1.539, 3.079, -0.544], [-1.539, 6.157, -0.544], [-4.618, 3.079, -0.544], [1.539, 3.079, -0.544], [-3.079, 6.157, 0.544], [0.0, 0.0, 0.544], [0.0, 3.079, 0.544], [0.0, 6.157, 0.544], [-3.079, 3.079, 0.544], [-3.079, 7.696, 1.633], [0.0, 1.539, 1.633], [0.0, 4.618, 1.633], [-3.079, 1.539, 1.633], [-3.079, 4.618, 1.633], [-1.539, 4.618, 2.721], [-1.539, 7.696, 2.721], [-4.618, 4.618, 2.721], [1.539, 4.618, 2.721], [-1.539, 1.539, 2.721], [-1.539, 6.157, 3.81], [-4.618, 3.079, 3.81], [1.539, 3.079, 3.81], [1.539, 6.157, 3.81], [-1.539, 3.079, 3.81], [-0.001, 3.082, 4.896], [-0.002, 6.158, 4.901], [-3.077, 3.072, 4.897], [-3.075, 6.159, 4.896], [0.003, 0.0, 4.9], [-3.069, 4.613, 5.972], [-0.014, 1.546, 5.982], [-3.054, 7.696, 5.994], [0.011, 4.622, 5.994], [-0.013, 7.691, 6.002], [-4.616, 4.612, 7.038], [-1.536, 4.625, 7.066], [1.572, 4.62, 7.069], [-1.559, 1.53, 7.08], [-1.536, 7.7, 7.129], [-4.567, 6.145, 8.098], [-1.584, 3.09, 8.155], [-4.645, 3.114, 8.175], [1.582, 6.158, 8.179], [-1.526, 6.122, 8.229], [0.015, 2.953, 9.079], [0.067, 6.038, 9.266], [-3.122, 3.344, 9.269], [-3.094, 6.062, 9.35], [0.019, 0.085, 9.399], [-0.774, 7.79, 10.841], [0.701, 4.264, 10.856], [0.072, 1.917, 10.973], [-3.068, 7.461, 11.17], [-3.369, 4.574, 11.496], [1.406, 6.559, 11.49], [-1.442, 3.268, 11.937], [-5.371, 3.296, 12.19], [-1.018, 5.582, 12.292], [-3.374, 2.093, 13.099], [0.922, 3.659, 13.131], [-0.819, 1.592, 13.341], [-2.915, 6.12, 13.397], [0.665, 6.058, 13.77], [-4.494, 4.422, 13.982], [-3.171, 8.455, 14.332], [-1.868, 3.97, 14.441], [-1.24, 6.634, 14.798], [0.081, 2.572, 15.153], [-3.908, 2.692, 15.321], [0.501, 4.772, 15.536], [-1.929, 1.283, 15.842], [-3.696, 6.056, 15.898], [-5.432, 3.908, 16.34], [-1.419, 5.291, 16.613], [2.3, 5.364, 16.745], [-2.906, 3.642, 17.025], [-1.57, 7.673, 17.436], [-0.274, 3.188, 17.527], [0.372, 5.866, 17.818], [-4.419, 4.888, 18.026], [-2.268, 1.9, 18.237], [-4.036, 7.095, 18.513], [-0.253, 0.55, 18.912], [-2.115, 5.189, 19.062], [-3.825, 3.145, 19.394], [0.157, 4.515, 19.567]]}}, {"contact_face": "(001)", "contact_strains_percent": [6.3, -0.2], "area_angstrom2": 66.3, "formula": "C63Co31Si100V30", "electron_barrier_eV": 0.5, "hole_barrier_eV": 1.72, "interface_energy_J_per_m2": 2.51, "rough_electron_barriers_at_the_semiconductors_upper_and_lower_faces_from_the_field_in_its_middle_eV": [0.43, 0.58], "k_mesh": [4, 4, 1], "largest_force_eV_per_angstrom": 0.11, "relaxation_settled": true, "thickest_mixed_layer_angstrom": 0.2, "contact_atoms": 91, "contact_atoms_over_3.6_angstrom_from_the_semiconductors": 67, "structure_from_the_learned_potential": {"lattice_angstrom": [[3.079, 6.157, 0.0], [-9.236, 3.079, 0.0], [2.955, -1.672, 38.202]], "species": ["Co", "Co", "Co", "Co", "Co", "Co", "Si", "Si", "Si", "V", "V", "V", "V", "V", "V", "Si", "Si", "Si", "Co", "Co", "Co", "Si", "Co", "Si", "Si", "Si", "Si", "Si", "Si", "C", "C", "C", "C", "C", "C", "C", "Si", "Si", "Si", "Si", "Si", "Si", "Si", "C", "C", "C", "C", "C", "C", "C", "Si", "Si", "Si", "Si", "Si", "Si", "Si", "C", "C", "C", "C", "C", "C", "C", "Si", "Si", "Si", "Si", "Si", "Si", "Si", "C", "C", "C", "C", "C", "C", "C", "Si", "Si", "Si", "Si", "Si", "Si", "Si", "C", "C", "C", "C", "C", "C", "C", "Si", "Si", "Si", "Si", "Si", "Si", "Si", "C", "C", "C", "C", "C", "C", "C", "Si", "Si", "Si", "Si", "Si", "Si", "Si", "C", "C", "C", "C", "C", "C", "C", "Si", "Si", "Si", "Si", "Si", "Si", "Si", "C", "C", "C", "C", "C", "C", "C", "Si", "Si", "Si", "Si", "Si", "Si", "Si", "C", "C", "C", "C", "C", "C", "C", "Si", "Si", "Si", "Si", "Si", "Si", "Si", "Co", "Co", "Co", "Si", "Si", "Si", "V", "V", "V", "V", "V", "V", "Si", "Si", "Si", "Co", "Co", "Co", "Co", "Co", "Co", "Si", "Si", "Si", "V", "V", "V", "V", "V", "V", "Si", "Si", "Si", "Co", "Co", "Co", "Co", "Co", "Co", "Si", "Si", "Si", "V", "V", "V", "V", "V", "V", "Si", "Si", "Si", "Co", "Co", "Co", "Co", "Co", "Co", "Si", "Si", "Si", "V", "V", "V", "V", "V", "V", "Si", "Si", "Si"], "cartesian_positions_angstrom": [[-7.418, 4.905, -15.259], [-5.352, 1.815, -15.226], [-0.232, 4.941, -15.217], [-0.632, 2.522, -14.517], [-4.765, 8.61, -14.445], [-2.715, 5.588, -14.359], [-5.942, 3.606, -14.083], [1.268, 3.673, -14.067], [-0.803, 6.776, -14.026], [-5.461, 6.048, -13.713], [-3.454, 3.05, -13.587], [1.718, 6.075, -13.562], [-8.082, 4.483, -12.889], [-0.831, 4.628, -12.727], [-2.923, 7.64, -12.601], [-1.277, 2.207, -12.441], [-5.497, 8.18, -12.338], [-3.373, 5.171, -12.183], [-5.773, 4.481, -12.035], [-7.172, 6.715, -11.958], [-0.043, 7.207, -11.946], [0.994, 5.284, -10.944], [0.017, 3.045, -10.719], [-7.447, 4.545, -10.411], [-4.258, 7.666, -10.375], [-1.574, 7.707, -10.364], [-1.624, 4.73, -10.362], [-1.82, 1.6, -10.238], [-4.672, 4.613, -10.192], [-7.698, 6.055, -9.33], [1.503, 6.184, -9.307], [-7.638, 3.021, -9.289], [-1.565, 3.157, -9.254], [-4.59, 6.191, -9.23], [-1.578, 6.189, -9.203], [-4.583, 3.062, -9.194], [-6.154, 9.206, -8.261], [-6.192, 6.205, -8.242], [0.032, 3.073, -8.188], [-0.012, 6.153, -8.163], [-6.148, 3.079, -8.136], [-3.075, 3.092, -8.116], [-3.082, 6.171, -8.108], [-0.007, 1.514, -7.13], [-6.171, 7.71, -7.112], [-6.163, 4.651, -7.104], [0.009, 4.609, -7.092], [-3.068, 1.536, -7.066], [-3.079, 4.624, -7.046], [-3.078, 7.709, -7.041], [-7.702, 4.62, -6.012], [1.544, 4.619, -5.997], [-1.526, 1.528, -5.995], [-4.634, 7.706, -5.992], [-4.634, 4.632, -5.984], [-1.528, 4.612, -5.98], [-4.613, 1.544, -5.971], [-1.533, 3.071, -4.903], [-1.534, 6.154, -4.896], [-7.699, 6.156, -4.909], [1.542, 6.154, -4.901], [-4.62, 3.088, -4.896], [-4.624, 6.167, -4.898], [-7.702, 3.087, -4.906], [0.0, 0.0, -3.81], [0.0, 3.079, -3.81], [-6.157, 3.079, -3.81], [-6.157, 6.157, -3.81], [0.0, 6.157, -3.81], [-3.079, 3.079, -3.81], [-3.079, 6.157, -3.81], [0.0, 1.539, -2.721], [0.0, 4.618, -2.721], [-6.157, 4.618, -2.721], [-6.157, 7.696, -2.721], [-3.079, 1.539, -2.721], [-3.079, 4.618, -2.721], [-3.079, 7.696, -2.721], [-4.618, 7.696, -1.633], [-7.696, 4.618, -1.633], [-4.618, 1.539, -1.633], [-4.618, 4.618, -1.633], [1.539, 4.618, -1.633], [-1.539, 1.539, -1.633], [-1.539, 4.618, -1.633], [-7.696, 3.079, -0.544], [-7.696, 6.157, -0.544], [-4.618, 3.079, -0.544], [-4.618, 6.157, -0.544], [1.539, 6.157, -0.544], [-1.539, 3.079, -0.544], [-1.539, 6.157, -0.544], [-3.079, 6.157, 0.544], [-6.157, 3.079, 0.544], [0.0, 6.157, 0.544], [-3.079, 3.079, 0.544], [-6.157, 6.157, 0.544], [0.0, 0.0, 0.544], [0.0, 3.079, 0.544], [-3.079, 7.696, 1.633], [-6.157, 4.618, 1.633], [-3.079, 1.539, 1.633], [-3.079, 4.618, 1.633], [-6.157, 7.696, 1.633], [0.0, 1.539, 1.633], [0.0, 4.618, 1.633], [-1.539, 4.618, 2.721], [-4.618, 1.539, 2.721], [1.539, 4.618, 2.721], [-1.539, 1.539, 2.721], [-4.618, 4.618, 2.721], [-4.618, 7.696, 2.721], [-7.696, 4.618, 2.721], [-1.539, 6.157, 3.81], [-4.618, 3.079, 3.81], [1.539, 6.157, 3.81], [-1.539, 3.079, 3.81], [-4.618, 6.157, 3.81], [-7.696, 3.079, 3.81], [1.539, 3.079, 3.81], [0.004, 3.071, 4.904], [0.0, 6.156, 4.876], [-6.155, 6.16, 4.905], [0.009, -0.009, 4.901], [-3.082, 3.085, 4.894], [-3.084, 6.165, 4.904], [-6.16, 3.063, 4.901], [-3.094, 1.528, 5.955], [-6.164, 4.603, 5.972], [0.004, 4.636, 5.973], [-3.086, 4.636, 5.994], [0.016, 1.515, 5.997], [-6.14, 7.705, 6.024], [-3.084, 7.69, 6.034], [-1.566, 1.524, 7.026], [-1.526, 4.638, 7.059], [-4.652, 4.608, 7.06], [1.531, 4.628, 7.076], [-1.51, 7.674, 7.089], [-7.663, 4.595, 7.096], [-4.613, 7.694, 7.162], [-1.52, 3.074, 8.036], [1.52, 3.076, 8.125], [-4.559, 3.073, 8.13], [1.488, 6.18, 8.151], [-4.712, 6.12, 8.199], [-1.542, 6.168, 8.26], [-7.632, 3.093, 8.32], [-2.985, 3.331, 9.11], [-0.05, 2.896, 9.172], [-0.046, 0.289, 9.219], [-3.203, 5.819, 9.262], [-6.279, 6.096, 9.341], [0.016, 5.911, 9.364], [-5.867, 2.698, 9.406], [-7.056, 4.116, 10.455], [-1.894, 7.029, 10.472], [0.237, 4.243, 10.853], [-2.946, 1.913, 10.946], [2.301, 5.049, 10.968], [-5.068, 4.902, 11.094], [-2.655, 4.421, 11.361], [-0.349, 1.476, 11.364], [-4.455, 7.351, 11.4], [0.039, 5.964, 12.255], [-7.161, 5.983, 12.25], [-5.025, 2.773, 12.269], [-7.54, 3.523, 12.594], [-2.431, 6.564, 12.662], [-0.434, 3.526, 12.816], [-2.324, 2.364, 13.063], [-6.36, 8.545, 13.059], [-4.373, 5.437, 13.133], [-1.911, 4.793, 13.891], [-3.932, 7.847, 13.819], [0.219, 1.678, 13.872], [-3.795, 3.601, 14.268], [-5.859, 6.712, 14.258], [1.366, 6.706, 14.247], [-1.166, 7.354, 14.666], [-6.304, 4.273, 14.648], [0.929, 4.299, 14.714], [-3.728, 5.82, 15.584], [-5.765, 8.896, 15.57], [-1.652, 2.738, 15.558], [-1.225, 5.165, 16.002], [-3.279, 8.24, 15.967], [0.835, 2.081, 15.995], [-4.457, 3.243, 16.381], [-6.502, 6.323, 16.382], [0.684, 6.326, 16.372], [-1.804, 6.989, 17.161], [-6.928, 3.9, 17.157], [0.257, 3.907, 17.166], [-5.029, 5.066, 17.56], [2.162, 5.07, 17.558], [-2.971, 1.992, 17.545], [-2.538, 4.411, 17.978], [-4.58, 7.49, 17.97], [-0.48, 1.334, 17.978], [-5.104, 2.869, 18.863], [-7.143, 5.95, 18.876], [0.034, 5.953, 18.862], [-2.459, 6.613, 19.285], [-7.591, 3.529, 19.284], [-0.393, 3.526, 19.289], [-4.362, 5.448, 19.675], [-6.413, 8.523, 19.683], [-2.3, 2.36, 19.666], [-1.881, 4.782, 20.441], [-3.939, 7.864, 20.47], [0.17, 1.703, 20.477], [-3.783, 3.615, 20.826], [-5.836, 6.703, 20.864], [1.339, 6.698, 20.854], [-1.155, 7.359, 21.275], [-6.28, 4.279, 21.268], [0.911, 4.271, 21.289], [-3.7, 5.791, 22.148], [-5.788, 8.908, 22.176], [-1.673, 2.742, 22.172], [-1.194, 5.147, 22.545], [-3.3, 8.209, 22.6], [0.802, 2.108, 22.608]]}, "structure_relaxed_in_r2scan": {"lattice_angstrom": [[3.079, 6.157, 0.0], [-9.236, 3.079, 0.0], [2.942, -1.667, 38.244]], "species": ["Co", "Co", "Co", "Co", "Co", "Co", "Si", "Si", "Si", "V", "V", "V", "V", "V", "V", "Si", "Si", "Si", "Co", "Co", "Co", "Si", "Co", "Si", "Si", "Si", "Si", "Si", "Si", "C", "C", "C", "C", "C", "C", "C", "Si", "Si", "Si", "Si", "Si", "Si", "Si", "C", "C", "C", "C", "C", "C", "C", "Si", "Si", "Si", "Si", "Si", "Si", "Si", "C", "C", "C", "C", "C", "C", "C", "Si", "Si", "Si", "Si", "Si", "Si", "Si", "C", "C", "C", "C", "C", "C", "C", "Si", "Si", "Si", "Si", "Si", "Si", "Si", "C", "C", "C", "C", "C", "C", "C", "Si", "Si", "Si", "Si", "Si", "Si", "Si", "C", "C", "C", "C", "C", "C", "C", "Si", "Si", "Si", "Si", "Si", "Si", "Si", "C", "C", "C", "C", "C", "C", "C", "Si", "Si", "Si", "Si", "Si", "Si", "Si", "C", "C", "C", "C", "C", "C", "C", "Si", "Si", "Si", "Si", "Si", "Si", "Si", "C", "C", "C", "C", "C", "C", "C", "Si", "Si", "Si", "Si", "Si", "Si", "Si", "Co", "Co", "Co", "Si", "Si", "Si", "V", "V", "V", "V", "V", "V", "Si", "Si", "Si", "Co", "Co", "Co", "Co", "Co", "Co", "Si", "Si", "Si", "V", "V", "V", "V", "V", "V", "Si", "Si", "Si", "Co", "Co", "Co", "Co", "Co", "Co", "Si", "Si", "Si", "V", "V", "V", "V", "V", "V", "Si", "Si", "Si", "Co", "Co", "Co", "Co", "Co", "Co", "Si", "Si", "Si", "V", "V", "V", "V", "V", "V", "Si", "Si", "Si"], "cartesian_positions_angstrom": [[-7.412, 4.894, -15.279], [-5.354, 1.812, -15.225], [-0.234, 4.943, -15.229], [-0.625, 2.515, -14.518], [-4.726, 8.614, -14.44], [-2.675, 5.592, -14.344], [-5.924, 3.623, -14.081], [1.293, 3.666, -14.127], [-0.767, 6.781, -14.027], [-5.411, 6.045, -13.711], [-3.434, 3.07, -13.619], [1.736, 6.039, -13.562], [-8.075, 4.527, -12.883], [-0.778, 4.578, -12.727], [-2.869, 7.624, -12.636], [-1.313, 2.155, -12.448], [-5.456, 8.199, -12.33], [-3.357, 5.156, -12.175], [-5.798, 4.516, -12.038], [-7.172, 6.759, -12.036], [-0.066, 7.132, -11.917], [1.012, 5.256, -10.913], [0.053, 3.017, -10.714], [-7.446, 4.555, -10.405], [-4.26, 7.666, -10.362], [-1.578, 7.704, -10.359], [-1.598, 4.734, -10.375], [-1.822, 1.598, -10.237], [-4.686, 4.607, -10.199], [-7.712, 6.051, -9.284], [1.51, 6.188, -9.297], [-7.645, 3.029, -9.285], [-1.583, 3.162, -9.254], [-4.591, 6.185, -9.23], [-1.578, 6.182, -9.197], [-4.593, 3.06, -9.187], [-6.148, 9.204, -8.246], [-6.19, 6.204, -8.23], [0.02, 3.07, -8.173], [-0.016, 6.155, -8.162], [-6.155, 3.08, -8.132], [-3.083, 3.092, -8.113], [-3.083, 6.16, -8.11], [-0.015, 1.514, -7.115], [-6.166, 7.706, -7.098], [-6.163, 4.648, -7.093], [0.005, 4.612, -7.087], [-3.072, 1.534, -7.06], [-3.086, 4.621, -7.036], [-3.079, 7.703, -7.042], [-7.704, 4.622, -6.01], [1.544, 4.62, -5.997], [-1.532, 1.525, -5.992], [-4.631, 7.703, -5.989], [-4.636, 4.629, -5.979], [-1.533, 4.613, -5.979], [-4.616, 1.541, -5.972], [-1.534, 3.071, -4.899], [-1.535, 6.154, -4.893], [-7.7, 6.157, -4.906], [1.54, 6.152, -4.896], [-4.621, 3.084, -4.892], [-4.623, 6.165, -4.894], [-7.702, 3.086, -4.903], [0.0, 0.0, -3.81], [0.0, 3.079, -3.81], [-6.157, 3.079, -3.81], [-6.157, 6.157, -3.81], [0.0, 6.157, -3.81], [-3.079, 3.079, -3.81], [-3.079, 6.157, -3.81], [0.0, 1.539, -2.721], [0.0, 4.618, -2.721], [-6.157, 4.618, -2.721], [-6.157, 7.696, -2.721], [-3.079, 1.539, -2.721], [-3.079, 4.618, -2.721], [-3.079, 7.696, -2.721], [-4.618, 7.696, -1.633], [-7.696, 4.618, -1.633], [-4.618, 1.539, -1.633], [-4.618, 4.618, -1.633], [1.539, 4.618, -1.633], [-1.539, 1.539, -1.633], [-1.539, 4.618, -1.633], [-7.696, 3.079, -0.544], [-7.696, 6.157, -0.544], [-4.618, 3.079, -0.544], [-4.618, 6.157, -0.544], [1.539, 6.157, -0.544], [-1.539, 3.079, -0.544], [-1.539, 6.157, -0.544], [-3.079, 6.157, 0.544], [-6.157, 3.079, 0.544], [0.0, 6.157, 0.544], [-3.079, 3.079, 0.544], [-6.157, 6.157, 0.544], [0.0, 0.0, 0.544], [0.0, 3.079, 0.544], [-3.079, 7.696, 1.633], [-6.157, 4.618, 1.633], [-3.079, 1.539, 1.633], [-3.079, 4.618, 1.633], [-6.157, 7.696, 1.633], [0.0, 1.539, 1.633], [0.0, 4.618, 1.633], [-1.539, 4.618, 2.721], [-4.618, 1.539, 2.721], [1.539, 4.618, 2.721], [-1.539, 1.539, 2.721], [-4.618, 4.618, 2.721], [-4.618, 7.696, 2.721], [-7.696, 4.618, 2.721], [-1.539, 6.157, 3.81], [-4.618, 3.079, 3.81], [1.539, 6.157, 3.81], [-1.539, 3.079, 3.81], [-4.618, 6.157, 3.81], [-7.696, 3.079, 3.81], [1.539, 3.079, 3.81], [0.003, 3.069, 4.905], [-0.001, 6.155, 4.876], [-6.153, 6.16, 4.904], [0.007, -0.008, 4.902], [-3.082, 3.083, 4.895], [-3.083, 6.164, 4.906], [-6.158, 3.061, 4.899], [-3.093, 1.525, 5.948], [-6.159, 4.599, 5.959], [0.005, 4.633, 5.968], [-3.088, 4.635, 5.992], [0.014, 1.513, 5.994], [-6.141, 7.704, 6.017], [-3.081, 7.69, 6.028], [-1.572, 1.514, 7.024], [-1.524, 4.626, 7.052], [-4.658, 4.606, 7.057], [1.533, 4.624, 7.074], [-1.507, 7.672, 7.086], [-7.654, 4.592, 7.081], [-4.614, 7.688, 7.156], [-1.522, 3.058, 8.028], [1.524, 3.064, 8.107], [-4.559, 3.068, 8.132], [1.489, 6.171, 8.159], [-4.714, 6.116, 8.192], [-1.536, 6.157, 8.236], [-7.625, 3.087, 8.292], [-2.979, 3.327, 9.108], [-0.043, 2.899, 9.162], [-0.026, 0.292, 9.208], [-3.204, 5.84, 9.264], [-6.297, 6.127, 9.347], [-0.002, 5.881, 9.361], [-5.886, 2.718, 9.412], [-7.033, 4.147, 10.506], [-1.91, 7.043, 10.486], [0.247, 4.226, 10.828], [-3.006, 1.959, 10.982], [2.29, 5.065, 10.966], [-5.05, 4.952, 11.085], [-2.652, 4.452, 11.388], [-0.351, 1.504, 11.347], [-4.407, 7.378, 11.382], [0.077, 5.974, 12.213], [-7.162, 5.973, 12.213], [-5.071, 2.813, 12.243], [-7.562, 3.524, 12.613], [-2.407, 6.608, 12.694], [-0.432, 3.559, 12.796], [-2.313, 2.378, 13.065], [-6.36, 8.534, 13.05], [-4.351, 5.461, 13.121], [-1.917, 4.804, 13.881], [-3.953, 7.862, 13.835], [0.194, 1.702, 13.845], [-3.804, 3.611, 14.254], [-5.87, 6.704, 14.254], [1.358, 6.7, 14.244], [-1.165, 7.372, 14.699], [-6.307, 4.268, 14.664], [0.906, 4.308, 14.722], [-3.742, 5.823, 15.578], [-5.78, 8.899, 15.559], [-1.672, 2.74, 15.553], [-1.236, 5.158, 16.007], [-3.29, 8.234, 15.986], [0.818, 2.077, 15.988], [-4.473, 3.252, 16.373], [-6.523, 6.327, 16.374], [0.666, 6.335, 16.374], [-1.776, 6.997, 17.177], [-6.912, 3.909, 17.168], [0.28, 3.912, 17.18], [-5.024, 5.081, 17.567], [2.171, 5.083, 17.566], [-2.959, 2.012, 17.559], [-2.531, 4.421, 18.006], [-4.574, 7.491, 18.001], [-0.467, 1.338, 18.0], [-5.098, 2.877, 18.848], [-7.133, 5.955, 18.867], [0.047, 5.96, 18.858], [-2.452, 6.628, 19.304], [-7.588, 3.541, 19.297], [-0.39, 3.541, 19.303], [-4.345, 5.452, 19.685], [-6.399, 8.527, 19.696], [-2.285, 2.363, 19.682], [-1.9, 4.787, 20.467], [-3.957, 7.872, 20.496], [0.153, 1.71, 20.491], [-3.796, 3.606, 20.842], [-5.85, 6.699, 20.882], [1.331, 6.696, 20.884], [-1.167, 7.357, 21.311], [-6.306, 4.282, 21.299], [0.892, 4.278, 21.324], [-3.696, 5.8, 22.146], [-5.791, 8.921, 22.197], [-1.681, 2.746, 22.195], [-1.198, 5.142, 22.574], [-3.299, 8.208, 22.634], [0.796, 2.112, 22.625]]}}], "notes_on_the_results": {"notes": ["the search could add or remove atoms at the chemical potentials given, as if from a reservoir, and the interface energy includes what that gained; had the two crystals been their only source, with pure elements left over, the same cells would give 3.08 J/m², or less if those elements reacted in turn"]}, "run_times": ["structure search with the learned potential PET-MAD, 3 runs (146 to 224 atoms): 967 to 1,180 s each on 16 vCPUs (AMD EPYC).", "r²SCAN relaxation in our DFT code, 3 runs (146 to 224 atoms): 120 to 408 s each on 16 vCPUs (AMD EPYC).", "r²SCAN single point in our DFT code (174 atoms): 881 s on 16 vCPUs (AMD EPYC).", "r²SCAN single point in our DFT code, 2 runs (146 to 224 atoms): 104 to 345 s each on 16 vCPUs (AMD EPYC)."]}